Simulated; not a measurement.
{"formula": "TlBr2", "space_group": "Pnna", "property": "band gap", "method": {"name": "HSE06, without phonons or spin–orbit coupling, but for the values that name the coupling", "program": "dft", "known_error": "In our tests on 150 semiconductors to which it gave 1 to 4 eV, HSE06 missed the measured gap by 0.3 eV on average, and was up to about 1 eV too narrow in ionic ones."}, "notes": ["The change that spin–orbit coupling makes to the gap is from HSE06 made self-consistent with it."], "structure": {"cell": {"a": 7.986, "b": 10.144, "c": 10.429}, "sites": [["Tl", "4c", 0.25, 0, 0.1779], ["Tl", "4d", 0.676, 0.25, 0.25], ["Br", "8e", -0.0055, 0.0503, 0.3248], ["Br", "8e", 0.1432, 0.6956, 0.4599]], "relaxed_in": "r²SCAN+rVV10", "starting_structure": "a measured one from the Crystallography Open Database"}, "values": {"band_gap_eV": 2.32, "gap_type": "direct", "valence_top_at": "Γ", "conduction_bottom_at": "Γ", "least_direct_gap_eV": 2.32, "band_gap_with_spin_orbit_eV": 2.3, "least_direct_gap_with_spin_orbit_eV": 2.3}, "ground_state": {"method": "r²SCAN+rVV10", "program": "dft", "energy_above_hull_meV_per_atom": 1, "band_gap_eV": 1.73, "band_gap_with_spin_orbit_eV": 1.71, "magnetic_order": "none"}, "run_times": {"this_property": ["HSE06 single point with band energies (24 atoms, 12 k-points, bands at 7 k-points): 70 s on 32 vCPUs (AMD EPYC).", "HSE06 single point (24 atoms, 8 k-points): 29 s on 32 vCPUs (AMD EPYC).", "HSE06+SOC single point (24 atoms, 8 k-points): 2.2 min on 32 vCPUs (AMD EPYC).", "Together these used 2.0 vCPU-hours."]}}